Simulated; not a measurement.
{"formula": "PrP5", "space_group": "P2_1/m", "property": "lattice thermal conductivity", "of": {"temperature_K": 300}, "method": {"name": "the phonons' Boltzmann equation with three-phonon, four-phonon and isotope scattering, and wave-like tunnelling between branches, on forces from r²SCAN", "program": "Our DFT code, phono3py 4.13 and FourPhonon 1.3, with our own scripts for the force constants", "known_error": "In our test of r²SCAN near 300 K on 44 crystals that are bonded in three dimensions, it lay typically 13% above single crystals' measured values and 50% above polycrystals', and one in ten was off by a factor of 2."}, "notes": ["The conductivity is a mean over directions, for the perfect lattice as it is at 0 K, whether or not that survives to this temperature.", "The force constants were fitted to the forces in 118 randomly displaced supercells, without the long-range forces of Born charges, for which the crystal's gap in r²SCAN is too narrow.", "The strongest bonds set the cubic forces' share, which says little of a loosely held atom.", "The carriers' medians are weighted by the heat that each mode carries, and that of the free path needn't be the product of the other two. These medians follow whichever modes still carry the heat, so more scattering can raise them.", "The carriers' speed along a direction is only its part that way, and the figures that name no direction are of the mean.", "Branches are counted from the lowest at each wavevector.", "The phonons' mesh has 847 wavevectors, and a listed mode's share of the heat is that of all its equivalent wavevectors together. The modes nearest Γ also stand for the longer waves that the mesh misses, so their shares, and those of the lowest frequencies, depend on the mesh.", "Tunnelling between branches is in the conductivity, and is left out of the shares of the heat and of the medians.", "The grains' walls are taken to scatter every phonon. The values by axis within one grain include tunnelling.", "The 4f levels of Pr, which scatter phonons and hold heat in a real crystal, are left out.", "An element's sites are numbered in the order in which the structure lists them.", "Wavevectors q are in the reciprocal axes of the conventional cell.", "Our tests of these vibrations against measurement had no crystal with a partly filled 4f shell in the core.", "The remaining notes are on the crystal's structure and ground state.", "Pr is calculated as trivalent, with its 4f electrons held in the core, so their moment and levels are left out. Its PAW file is pslibrary's, regenerated with an added f projector that was set by agreement with VASP."], "caution": "The crystal's structure or ground state is in some doubt; see the notes after the results.", "values": {"conductivity_W_per_m_K": 6.1, "conductivity_by_axis_W_per_m_K": {"a": 4.6, "b": 7.7, "c": 6.7}, "principal_conductivities_W_per_m_K": [3.5, 7.2, 7.7], "isotopically_pure_conductivity_W_per_m_K": 6.1, "conductivity_in_100_nm_grains_W_per_m_K": 3.6, "conductivity_by_axis_within_one_100_nm_grain_W_per_m_K": {"a": 2.7, "b": 4.8, "c": 3.6}, "frequency_below_which_heat_is_carried_in_100_nm_grains_cm-1": {"50%": 73, "90%": 162}, "percent_of_heat_by_the_lowest_three_branches_in_100_nm_grains": 53, "lattice_thermal_diffusivity_mm2_per_s": 3.8, "isochoric_heat_capacity_MJ_per_m3_K": 1.62, "heat_carriers": {"median_free_path_nm": 57, "median_speed_km_per_s": 2.8, "median_lifetime_ps": 18, "percent_of_heat_capacity_that_carries_half_the_heat": 0.91}, "heat_carriers_along_the_best_direction": {"median_speed_km_per_s": 2.1, "median_lifetime_ps": 16, "percent_of_heat_capacity_that_carries_half_the_heat": 0.84}, "heat_carriers_along_the_worst_direction": {"median_speed_km_per_s": 1.6, "median_lifetime_ps": 17, "percent_of_heat_capacity_that_carries_half_the_heat": 0.61}, "frequency_below_which_heat_is_carried_cm-1": {"50%": 53, "90%": 136}, "percent_of_heat_by_frequency_cm-1": {"0 to 40": 33, "40 to 60": 24, "60 to 80": 15, "80 to 100": 11, "100 to 120": 5, "120 to 140": 3, "140 to 160": 3, "160 to 180": 2, "over 180": 5}, "percent_of_heat_by_branch": {"1": 19, "2": 25, "3": 25, "4": 7, "5": 6, "6": 3, "7 to 36": 15}, "modes_that_carry_the_most_heat": [{"branch": 3, "at": "q = (0, 1/7, 0)", "equivalent_wavevectors": 2, "frequency_cm-1": 32, "speed_km_per_s": 6.2, "lifetime_ps": 90, "percent_of_heat": 3.3}, {"branch": 3, "at": "q = (0, 0, 1/11)", "equivalent_wavevectors": 2, "frequency_cm-1": 33, "speed_km_per_s": 5.8, "lifetime_ps": 73, "percent_of_heat": 2.8}, {"branch": 2, "at": "q = (0, 1/7, 1/11)", "equivalent_wavevectors": 4, "frequency_cm-1": 28, "speed_km_per_s": 3.6, "lifetime_ps": 91, "percent_of_heat": 2.2}, {"branch": 3, "at": "q = (0, 1/7, 1/11)", "equivalent_wavevectors": 4, "frequency_cm-1": 43, "speed_km_per_s": 5.6, "lifetime_ps": 34, "percent_of_heat": 2.0}, {"branch": 3, "at": "q = (1/11, 1/7, 0)", "equivalent_wavevectors": 4, "frequency_cm-1": 43, "speed_km_per_s": 5.6, "lifetime_ps": 30, "percent_of_heat": 1.8}, {"branch": 2, "at": "q = (1/11, 1/7, −1/11)", "equivalent_wavevectors": 4, "frequency_cm-1": 33, "speed_km_per_s": 3.5, "lifetime_ps": 66, "percent_of_heat": 1.5}, {"branch": 2, "at": "q = (1/11, 1/7, 0)", "equivalent_wavevectors": 4, "frequency_cm-1": 25, "speed_km_per_s": 3.2, "lifetime_ps": 73, "percent_of_heat": 1.5}, {"branch": 3, "at": "q = (1/11, 0, 0)", "equivalent_wavevectors": 2, "frequency_cm-1": 28, "speed_km_per_s": 5.1, "lifetime_ps": 45, "percent_of_heat": 1.5}], "heat_capacity_weighted_anharmonic_linewidth_percent_of_frequency": 1.0, "cubic_forces_at_classical_thermal_displacements_percent_of_harmonic": 17, "four_phonon_percent_of_heat_carrying_phonons_scattering": 4, "tunnelling_percent_of_conductivity": 2}, "structure": {"cell": {"a": 5.089, "b": 9.616, "c": 5.498, "beta": 102.16}, "sites": [["Pr", "2e", 0.0092, 0.25, 0.3495], ["P", "2e", 0.2954, 0.25, 0.9026], ["P", "4f", 0.2964, 0.5305, 0.4009], ["P", "4f", 0.3862, 0.5897, 0.0489]], "relaxed_in": "r²SCAN", "starting_structure": "a calculated one from the Materials Project"}, "ground_state": {"method": "r²SCAN", "program": "our DFT code", "energy_above_hull_meV_per_atom": 0, "magnetic_order_without_4f_moments": "none"}, "notes_on_the_results": {"notes": ["The direction of the lowest principal value lies 20° from the normal to b and c.", "The conductivity would be 4% higher without four-phonon scattering, and unchanged in the relaxation-time approximation.", "Our own correction for the longest sound waves, which phono3py's mesh samples poorly, gives 13% of the conductivity.", "By the fitted force constants, the lowest optical mode at Γ is 78 cm⁻¹, moving the atoms mostly along a, with 95% of its kinetic energy on Pr; and the lowest mode of the waves that double the cell, at q = (0, 1/2, 0), is 47 cm⁻¹, with 52% of its kinetic energy on Pr and 48% on P (21% on P2 and 18% on P3). A mode can be low because its atoms are heavy, so these shares needn't show which atom is held most loosely.", "A separate calculation of its harmonic spectrum, by frozen waves, found no imaginary mode at its own wavevectors.", "The remaining notes are on the crystal's structure and ground state.", "In r²SCAN, a gap as narrow as this crystal's is often half the real one, or less."]}, "run_times": {"this_property": ["Drawing of randomly displaced supercells: 1 s on 4 vCPUs (Intel Xeon).", "Our DFT code, r²SCAN single point, 122 runs: from 12 s (36 atoms, 24 k-points) to 43 s (60 atoms, 36 k-points) on 16 vCPUs (AMD EPYC), summing to 44 min.", "phono3py and FourPhonon, phonon Boltzmann transport with three-phonon scattering and randomly sampled four-phonon processes, after a fit of force constants to given forces (12 atoms, 847 three-phonon q-points): 5.9 min on 16 vCPUs (AMD EPYC).", "Together these used 13 vCPU-hours."]}}